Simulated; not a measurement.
{"formula": "Sr8Cu2Au", "space_group": "C2/m", "property": "electric field gradients and quadrupole couplings", "method": {"name": "r²SCAN", "program": "dft", "known_error": "These runs use's own PAW data, which differ from the ground state's."}, "notes": ["The gradients are for atoms at rest. Vzz is the tensor's principal value of largest size. A coupling is the size of eQVzz/h, for the isotope's tabulated quadrupole moment Q (Stone, IAEA, INDC(NDS)-0833, 2021). A site's number counts its element's sites in the structure's order.", "Spin–orbit coupling is left out, which can move the gradients at and beside Au. In our tests it moved some heavy elements' by next to nothing, and Bi's in Bi₂Se₃ by over half."], "caution": "Some of these results are doubtful; see the notes after them.", "structure": {"cell": {"a": 15.156, "b": 8.821, "c": 7.581, "beta": 108.51}, "sites": [["Sr", "4i", 0.1272, 0, 0.7516], ["Sr", "4i", 0.3765, 0, 0.2523], ["Sr", "8j", 0.1277, 0.2452, 0.2558], ["Cu", "4i", 0.2546, 0, 0.5055], ["Au", "2a", 0, 0, 0]], "relaxed_in": "r²SCAN", "starting_structure": "a calculated one from the Alexandria database"}, "values": {"sites": {"Sr1": {"Vzz_1e21_V_per_m2": -5.88, "asymmetry": 0.0, "isotope": "87Sr", "quadrupole_coupling_size_MHz": 43.4, "highest_NQR_line_MHz": 7.23}, "Sr2": {"Vzz_1e21_V_per_m2": -3.07, "asymmetry": 0.04, "isotope": "87Sr", "quadrupole_coupling_size_MHz": 22.6, "highest_NQR_line_MHz": 3.77}, "Sr3": {"Vzz_1e21_V_per_m2": 4.19, "asymmetry": 0.99, "isotope": "87Sr", "quadrupole_coupling_size_MHz": 30.9, "highest_NQR_line_MHz": 4.71}, "Cu": {"Vzz_1e21_V_per_m2": null}, "Au": {"Vzz_1e21_V_per_m2": -1.82, "asymmetry": 0.86, "Vzz_axis": "along b", "isotope": "197Au", "quadrupole_coupling_size_MHz": 24.0, "highest_NQR_line_MHz": 13.4}}}, "ground_state": {"method": "r²SCAN", "program": "dft", "energy_above_hull_meV_per_atom": null, "magnetic_order": "none", "kind_of_order_is_decided_in_this_method": false}, "notes_on_the_results": {"notes": ["In 10²¹ V/m², Vzz comes out as +0.07 (asymmetry 0.56) at Cu. That isn't given as a value, since it changes much with the k-points.", "At Au, a coarser mesh of k-points changes the gradient by 16%.", "By Löwdin's projections in the DFT code, Au's d orbitals hold 9.68 electrons, and dxy + dx²−y² − (dxz + dyz)/2 − dz² is 0.00, with z along the axis of Vzz. These counts move charge from anions to cations, so they compare only between sites with like neighbours, and to about 0.03 electron. A positive imbalance makes Vzz more positive, but uneven p orbitals, which aren't counted, often outweigh it.", "The gradient at Au is less sure than the known error says. Those of linear gold(I) were 11 to 38% too small, and those of square-planar gold(III) up to 1.9 mm/s off, most of all where the measured one is near zero.", "At Sr1, Sr2 and Sr3, a coarser mesh of k-points may change the gradient by up to a quarter, or by 0.04 × 10²¹ V/m² where it is small.", "Where the asymmetry is near 1, Vzz's sign and axis say little.", "The remaining notes are on the crystal's structure and ground state.", "The crystal's relaxation moved far from the starting structure.", "We don't give the energy above the hull, which is in doubt."]}, "run_times": {"this_property": ["r²SCAN single point with electric field gradients (11 atoms, 432 k-points): 2.6 min on 4 vCPUs (Intel Xeon).", "r²SCAN single point with electric field gradients on a coarser k-mesh as a check (11 atoms, 196 k-points): 3.5 min on 4 vCPUs (Intel Xeon).", "r²SCAN single point (11 atoms, 196 k-points): 20 s on 16 vCPUs (AMD EPYC).", "Together these used 30 vCPU-minutes."]}}